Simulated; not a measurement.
{"formula": "Pt2S3", "space_group": "R-3m", "property": "Seebeck coefficient against doping and temperature", "of": {"carriers": "holes"}, "method": {"name": "Boltzmann equation at a constant relaxation time, on HSE06's bands with spin–orbit coupling, as our own script fitted them to its levels and r²SCAN's", "program": "The DFT code and BoltzTraP2 26.3.1", "known_error": "In our tests on five undoped semimetals at 300 K, it had the wrong sign in two, and missed the measured coefficients by 8 to 79 μV/K, while it gave another, Fe₂VAl, a false gap of about 1 eV. In later tests with the DFT code on ScAs and WSi₂, whose bands overlap by over 1 eV, it had the right signs, and missed their small coefficients by up to 7 μV/K. Our only test on a doped crystal whose bands overlap by over 0.1 eV in r²SCAN was Cu₃SbSe₄, which is really a semiconductor, and there it missed measured coefficients by up to 370 μV/K. Our checks add no k-points between the lines that a note describes, so a value can occasionally be off by several times what they show, above all where many bands cross near an edge, as in a supercell."}, "notes": ["Each mass is that of one parabolic band with as many holes and the same conductivity or Seebeck coefficient. Those are of the holes alone, and count the undoped crystal's own among them.", "While one sign of carrier conducts, the coefficient depends on how the relaxation time changes with energy, and not on its length. The second set of values has scattering in proportion to the density of states, which in doped crystals missed measurements by more, nearly always falling short, and sometimes had the wrong sign. Among undoped semimetals it had the measured sign in CoSi, NbP, NbAs, TaAs and ScAs, but on r²SCAN's bands not in Fe₂VAl.", "Doping only moves the Fermi level in the static crystal's bands, which is crude at 10²¹ per cm³. Phonon drag and polarons are left out, and whether the crystal can be so doped or so heated isn't calculated."], "caution": "Some of these results are doubtful; see the notes after them.", "structure": {"cell": {"a": 3.574, "c": 48.754}, "sites": [["Pt", "6c", 0, 0, 0.0514], ["Pt", "6c", 0, 0, 0.149], ["S", "6c", 0, 0, 0.2569], ["S", "6c", 0, 0, 0.3599], ["S", "6c", 0, 0, 0.4611]], "relaxed_in": "r²SCAN+rVV10", "starting_structure": "a guess, made by putting other elements into another crystal's structure, and relaxing or resizing it with learned potentials"}, "values": {"net_doping_per_cm3": [1e+18, 1e+19, 1e+20, 1e+21], "seebeck_coefficient_microvolt_per_K": {"300 K": [5, 5, 5, 4], "600 K": [10, 10, 10, 7], "900 K": [15, 15, 14, 12]}, "seebeck_coefficient_with_scattering_by_density_of_states_microvolt_per_K": {"300 K": [2, 2, 2, -1], "600 K": [4, 4, 3, -3], "900 K": [5, 5, 4, -5]}, "seebeck_coefficient_by_axis_microvolt_per_K": {"a": {"300 K": [5, 5, 5, 4], "600 K": [10, 10, 10, 8], "900 K": [15, 15, 15, 12]}, "c": {"300 K": [null, null, null, null], "600 K": [null, null, null, null], "900 K": [null, null, null, null]}}, "conductivity_over_relaxation_time_1e18_per_ohm_m_s": {"300 K": [200, 200, 200, 210], "600 K": [200, 200, 200, 210], "900 K": [190, 190, 200, 210]}, "conductivity_over_relaxation_time_by_axis_1e18_per_ohm_m_s": {"a": {"300 K": [290, 290, 290, 310], "600 K": [290, 290, 290, 310], "900 K": [290, 290, 290, 310]}, "c": {"300 K": [null, null, null, null], "600 K": [null, null, null, null], "900 K": [null, null, null, null]}}, "undoped_seebeck_coefficient_microvolt_per_K": {"300 K": 5, "600 K": 10, "900 K": 15}, "undoped_seebeck_coefficient_with_scattering_by_density_of_states_microvolt_per_K": {"300 K": 2, "600 K": 4, "900 K": 5}, "undoped_seebeck_coefficient_by_axis_microvolt_per_K": {"a": {"300 K": 5, "600 K": 10, "900 K": 15}, "c": {"300 K": null, "600 K": null, "900 K": null}}, "undoped_conductivity_over_relaxation_time_1e18_per_ohm_m_s": {"300 K": 200, "600 K": 200, "900 K": 190}, "undoped_conductivity_over_relaxation_time_by_axis_1e18_per_ohm_m_s": {"a": {"300 K": 290, "600 K": 290, "900 K": 290}, "c": {"300 K": null, "600 K": null, "900 K": null}}, "undoped_carriers_of_each_sign_per_cm3": {"300 K": 4.8e+21, "600 K": 4.8e+21, "900 K": 4.8e+21}, "fermi_level_below_the_valence_band_top_eV": {"300 K": [1.14, 1.14, 1.15, 1.25], "600 K": [1.14, 1.14, 1.15, 1.25], "900 K": [1.14, 1.14, 1.15, 1.25]}, "conductivity_mass_in_electron_masses": {"300 K": [1.2, 1.2, 1.2, 1.2], "600 K": [1.2, 1.2, 1.2, 1.2], "900 K": [1.2, 1.2, 1.2, 1.2]}, "seebeck_mass_in_electron_masses": {"300 K": [0.53, 0.53, 0.53, 0.46], "600 K": [0.52, 0.52, 0.51, 0.43], "900 K": [0.52, 0.52, 0.52, 0.47]}, "highest_power_factor_over_relaxation_time_1e10_W_per_m_K2_s": {"300 K": 0.51, "600 K": 1.9, "900 K": 4.2}, "doping_at_that_power_factor_per_cm3": {"300 K": 1e+17, "600 K": 1e+17, "900 K": 1e+17}, "seebeck_coefficient_at_that_power_factor_microvolt_per_K": {"300 K": 5, "600 K": 10, "900 K": 15}, "overlap_of_these_bands_eV": 2.01}, "ground_state": {"method": "r²SCAN+rVV10", "program": "dft", "energy_above_hull_meV_per_atom": 77, "magnetic_order": "none"}, "notes_on_the_results": {"notes": ["The bands are r²SCAN's, corrected by a fit to HSE06's own levels at 51 k-points. Near the edges the fit misses a point that is left out of it by about 12 meV, on average.", "The bands have an overlap of 2.01 eV, against an overlap of 1.54 eV in r²SCAN with spin–orbit coupling. A narrow gap or an overlap can change much with the method, and these results with it. HSE06 was made self-consistent on a thin k-mesh, which can widen a narrow gap by about 0.05 eV.", "The sums count the calculated bands' states within 1.2 eV of the band edges, with BoltzTraP2's limit on the Fermi function's argument (fd._FD_XMAX) set to 60. For the second set, our script finds the mean squared velocity at each energy in bins of 0.005 meV, on up to eight randomly shifted k-meshes.", "BoltzTraP2 interpolated the bands from 2,394 k-points that symmetry leaves distinct, and misses further points in and around the overlap by about 6 meV. The crystal's lattice planes lie up to 16.3 Å apart, so each k-point near a band edge was put on a line of 16 across the zone, at right angles to those planes. As a check, the sums were repeated with lines of half as many, and with a Fourier series that is smoother from one line to the next, and on a coarser mesh of the interpolated bands, each time with other random shifts. That changes the given tables of Seebeck coefficients and conductivities by 2% or less, with a coefficient's size taken as at least 86 μV/K and at most 500. Any that it changes by over 5%, or doesn't give, is null, as is an axis's coefficient wherever its conductivity is. So is any mass or power factor that rests on one, or itself changes by over 10%, or whose best doping isn't settled. The values along an axis are null wherever it conducts under 2% as well as the best, since the fit's errors of a few meV can exceed the bands' own dispersion along it.", "If the real crystal has a gap, even HSE06 may leave it too narrow or closed, since the structure was relaxed without one, which can move the bonds that set it.", "The undoped crystal's own electrons and holes change the coefficient by 10 μV/K or more up to 10²¹ per cm³ at 300 K, up to 10²¹ at 600 K and up to 10²¹ at 900 K, and the second set's often at heavier doping and lower temperature too. Those values hang on the overlap, and on giving electrons and holes the same relaxation time.", "The undoped values hang on the overlap, and the coefficient above all on the assumption that electrons and holes have the same relaxation time.", "The values without an axis are for grains of all orientations side by side. It can conduct under 5% as well along c as it does at best, so the coefficient there is of little use, and a few carriers of the other sign can set it.", "The highest power factor is sought among the dopings of 10¹⁷ to 10²¹ per cm³ that give the coefficient the carriers' own sign, and leave the Fermi level within 0.5 eV of the overlap. At 300, 600 and 900 K it is still rising at one of those limits. At 300, 600 and 900 K its coefficient is under 100 μV/K in size, so the carriers' own conduction of heat would leave a poor thermoelectric.", "The remaining notes are on the crystal's structure and ground state.", "The crystal's relaxation began in space group C2/m with 10 atoms in the primitive cell, and ended within 0.03 Å of the higher symmetry of space group R-3m."]}, "run_times": {"this_property": ["r²SCAN single point (10 atoms, 64 k-points): 7 s on 4 vCPUs (AMD EPYC).", "r²SCAN single point (10 atoms, 576 k-points): 10 s on 16 vCPUs (AMD EPYC).", "r²SCAN single point with band energies (10 atoms, 288 k-points, bands at 327 k-points): 15 s on 16 vCPUs (AMD EPYC).", "r²SCAN+SOC single point with band energies, 12 runs (10 atoms, 384 k-points): from 22 s (bands at 16 k-points) to 47 s (bands at 98 k-points) on 16 vCPUs, summing to 6.3 min.", "Gaussian-process model of a hybrid's correction to the bands, 4 runs: 1 to 2 s each on 4 vCPUs (AMD EPYC), summing to 5 s.", "HSE06+SOC single point with band energies, 3 runs (10 atoms, 25 k-points, light settings): from 77 s to 2.0 min (both of those: bands at 12 k-points) on 16 vCPUs (AMD EPYC), summing to 5.2 min.", "r²SCAN+SOC single point with band energies, 14 runs (10 atoms, 384 k-points, bands at 128 k-points): 32 s to 3.8 min each on 16 vCPUs (Intel Xeon), summing to 19 min.", "BoltzTraP2, band interpolation and Boltzmann transport, 3 runs (10 atoms, 16 bands, 2,394 irreducible k-points): 2.2 to 4.2 min each on 16 vCPUs (AMD EPYC), summing to 10 min.", "BoltzTraP2, band interpolation and Boltzmann transport (10 atoms, 16 bands, 1,266 irreducible k-points): 1.7 min on 4 vCPUs (AMD EPYC).", "Together these used 11 vCPU-hours."]}}